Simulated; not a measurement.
{"what": "Modifying a surface, as before an etch: added HF, on a rearranged form of bare monoclinic HfO₂(001)", "coverage": "12 HF molecules in the cell, which is 11.4 per nm², or 3 for each (1×1) cell of the unreconstructed face", "series": "The coverage changes, through 1, 3, 6, 9, 12 and 18 in the cell.", "method": "Plane-wave PAW DFT in our DFT code, with a smooth cutoff centred on 570 eV, a Γ-centred 2×2 mesh, a dipole correction, and Gaussian smearing of 0.02 eV, extrapolated to zero. Slabs and gases were relaxed in r²SCAN+rVV10. RPBE, rev-vdW-DF2 and HSE06 are single points on the r²SCAN+rVV10 structures and lattice, and of those only rev-vdW-DF2 has dispersion. The cell keeps the untreated lattice, so a modified layer can be strained. Energies have no zero-point, thermal or spin–orbit terms, and none is a barrier. Each slab's energy had a search for lower electronic states, spin-polarised ones included (a lighter one in HSE06). Each gas is the lowest of a few shapes, in each functional's own lowest spin, which needn't be the measured ground state.", "starting_surface": "Hf₃₂O₆₄, over 105.5 Å². The slab was cut from the bulk crystal, with 4 trilayers, of which the lowest is held. Its back is bare and relaxed. All that, and any count in its name, describes the surface as it was first made. A further search with nothing added, on learned potentials and then in DFT, found a rearranged form, which is the start here. Its energy against the first, in eV a cell, is -0.35 in r²SCAN+rVV10, -0.07 in RPBE and -0.15 in rev-vdW-DF2. Back bonds broken: 2 Hf–O. New ones: 2 Hf–O. A real surface needn't have this form.", "search": "Basin hopping with short anneals, on the learned potentials PET-MAD-XS and PET-MAD-S (1.6), which have no spin, tried 15,471 structures, with the added atoms on the surface, in its bonds and beneath it. From the lowest, 200 more were tried on another learned potential. The lowest from a search that began on the surface as it was first made was a start and a candidate too. The lowest structures on like materials, at a neighbouring coverage (after a further search) and with other added elements were also tried here, first on a learned potential. The surface's own atoms could move, but none was added or lost. A structure didn't count if a molecule had come off (but for a hydride that hydrogen bonds hold), if two like added atoms had bonded, if one lay among the held atoms, or if it stood over 6 Å above the starting top. DFT calculated 21 of them and relaxed 15, with PET-MAD-S choosing the optimiser's steps. The lowest in this cell needn't be the real surface's form, nor one that it can reach.", "known_errors": "This surface's values haven't been checked against measurements. On elemental metals, r²SCAN+rVV10 overbound 14 measured adatoms by a mean 12% of their bonds (0.41 eV), and RPBE erred by 5%. Against nine measured enthalpies of reactions among main-group gases, the bare electronic energies were off by a mean 2% (0.16 eV) in r²SCAN+rVV10, 8% in RPBE, 5% in rev-vdW-DF2 and 2% in HSE06. Against four of tungsten's fluorides, which also lack spin–orbit coupling, r²SCAN+rVV10 overbound by a mean 7% (0.9 eV). Removal energies haven't been checked against measurements, and aren't etch rates. They can jump by several eV between coverages, with how well the hole heals. Of about 1,600 whose remaining atoms another calculation also reached, a fifth were over 10% lower with the rest in its lowest known form. RPBE's removal energies can be far below the others'. In one test each on Si, TiN and HfO₂, relaxing the slabs in RPBE at its own volume raised them by 1, 5 and 19% (up to 0.65 eV), which closed under a fifth of that difference. A second search, twice as hard and from another seed, ended over 0.05 eV a cell above or below the first in 3 of 78 plain overlayers, and in 33 of 76 rebuilt layers. Those 33 differed by a median 3% of the mean reaction energy (0.04 eV), and four by over 10%. On the same structures and one k-point, VASP differed from our DFT code by a mean 0.7% in both 173 reaction energies (0.01 eV) and 100 removal energies (0.03 eV). Lower structures can still have been missed. A rebuilt layer's shift of levels depends on the structure that its search ended in, which all the methods share. In 76 such layers a second search moved it by a mean 22% (0.24 eV) in r²SCAN+rVV10, and by up to 2 eV, with a change of sign. It moved 78 plain overlayers' shifts by a mean 4%, and seven of those by 0.05 to 0.5 eV.", "lowest_structure_in_r²SCAN+rVV10": "Back bonds broken in the cell: 4. Added atoms that lie beneath a neighbour, other than H on N, O or a halogen: 0. Still whole: 0 of the 12 HF. Formed, and still on the surface: 4 H₂O (4 bonded to an atom of the surface).", "reaction_energies_eV (negative is downhill)": [{"reaction": "HF(g) → HF(surface, split or whole)", "mean_from_the_starting_surface": {"r²SCAN+rVV10": -1.85, "RPBE": -1.02, "rev-vdW-DF2": -1.58, "HSE06": -1.49}, "methods_on_its_sign": "they agree", "mean_from_9_to_12_in_the_cell": {"r²SCAN+rVV10": -1.34, "RPBE": -0.53, "rev-vdW-DF2": -1.11, "HSE06": -0.94}}], "taking_off_an_atom": {"about": "The energy to take one atom of the surface into the gas, alone or with ligands from within 5 Å. PET-MAD-S ranked up to 12 unlike atoms that have enough within that reach, mostly with only their own and the nearest others, and DFT relaxed what the easiest of those left behind. That had no further search, so each value is an upper bound on its reaction's energy in this cell. A lone atom was taken from a modified site. Bonds and moves are net changes, since a like atom can drop into the hole. Only these products were tried.", "from_this_surface": [{"leaves_as": "HfF₄(g)", "its_unpaired_electrons_in_r²SCAN+rVV10": 0, "energy_eV": {"r²SCAN+rVV10": 4.86, "RPBE": 1.11, "rev-vdW-DF2": 3.74, "HSE06": 3.18}, "methods_on_the_sign": "they agree", "bonds_cut": {"Hf–O": 6, "Hf–F": 5}, "net_bonds_gained_by_the_rest": {"Hf–O": 3}, "its_ligands": "It had 2 of its 4 ligands, and took 2 from other atoms.", "atoms_tried": 2, "largest_move_of_the_rest_Å": 3.83}, {"leaves_as": "H₂O(g)", "its_unpaired_electrons_in_r²SCAN+rVV10": 0, "energy_eV": {"r²SCAN+rVV10": 1.02, "RPBE": 0.12, "rev-vdW-DF2": 0.82, "HSE06": 0.57}, "methods_on_the_sign": "they agree", "bonds_cut": {"Hf–O": 1}, "its_ligands": "It had 2 of its 2 ligands already.", "atoms_tried": 3, "largest_move_of_the_rest_Å": 0.58}]}, "the_modified_layer": {"about": "All in r²SCAN+rVV10, as means over each group. For the surface's own atoms, two numbers are the values before and after the modification. Bonds are judged by distance. A back bond joins two of the starting surface's atoms, other than H and terminal groups, and counts as broken once it's 25% longer or another atom has gone into it. ICOHP (more negative for a stronger covalent bond, and not a bond energy) and the bond order ICOBI come from our DFT code's own, still provisional projection, and compare only between bonds of the same elements. Bader's charges are left out where their basins are in doubt. Löwdin's depend on the projection, and show only trends.", "added_atoms": [{"atoms": "8 F, bonded to 2 Hf", "height_over_those_Å": 0.6, "Bader_charge_e": -0.78, "Löwdin_charge_e": -0.45, "F–Hf": {"length_Å": 2.108, "range_Å": [2.06, 2.16], "ICOHP_eV": -4.09, "ICOBI": 0.4}}, {"atoms": "4 F, bonded to 1 Hf", "height_over_those_Å": 1.86, "Bader_charge_e": -0.77, "Löwdin_charge_e": -0.53, "F–Hf": {"length_Å": 2.031, "ICOHP_eV": -5.22, "ICOBI": 0.56}}, {"atoms": "12 H, bonded to 1 O", "height_over_those_Å": 0.45, "Bader_charge_e": 0.63, "Löwdin_charge_e": 0.42, "H–O": {"length_Å": 0.97, "ICOHP_eV": -9.23, "ICOBI": 0.75}}], "lowest_and_highest_added_atom_over_the_starting_top_Å": [-1.18, 1.04], "mean_distance_to_the_nearest_like_added_atom_Å": {"F": 2.58, "H": 1.86}, "the_surface's_atoms": [{"atoms": "4 Hf, bonded to 2 F of the added atoms", "rise_Å": -0.08, "Bader_charge_e": [2.66, 2.79], "change_of_Löwdin_charge_e": 0.12, "back_bonds_an_atom": {"before": 6.0, "kept": 6.0}, "kept_back_bonds": {"to": "O", "length_Å": [2.116, 2.184], "ICOHP_eV": [-4.99, -4.07], "ICOBI": [0.619, 0.478]}}, {"atoms": "4 Hf, bonded to 3 F of the added atoms", "rise_Å": 0.0, "Bader_charge_e": [2.64, 2.8], "change_of_Löwdin_charge_e": 0.09, "back_bonds_an_atom": {"before": 5.0, "kept": 4.0, "broken": 1.0}, "kept_back_bonds": {"to": "O", "length_Å": [2.067, 2.102], "ICOHP_eV": [-5.41, -4.83], "ICOBI": [0.692, 0.57]}}, {"atoms": "4 O, bonded to 1 H of the added atoms", "rise_Å": -0.03, "Bader_charge_e": [-1.25, -1.25], "change_of_Löwdin_charge_e": 0.01, "back_bonds_an_atom": {"before": 2.0, "kept": 2.0}, "kept_back_bonds": {"to": "Hf", "length_Å": [1.955, 2.07], "ICOHP_eV": [-7.17, -5.06], "ICOBI": [0.956, 0.578]}}, {"atoms": "4 O, bonded to 2 H of the added atoms", "rise_Å": 1.02, "Bader_charge_e": [-1.29, -1.23], "change_of_Löwdin_charge_e": 0.03, "back_bonds_an_atom": {"before": 2.0, "kept": 1.0, "broken": 1.0}, "kept_back_bonds": {"to": "Hf", "length_Å": [1.945, 2.368], "ICOHP_eV": [-7.48, -2.61], "ICOBI": [0.996, 0.314]}}], "broken_back_bonds_in_the_cell": 4}, "levels_eV": {"about": "The edges are the highest filled and lowest empty levels on the mesh, from the vacuum over the top face. The whole slab's are often states of its untreated back, so the upper half's take only levels with a third or more of their weight above about the starting slab's middle, and can jump by 1 eV or more as a level crosses that share. They are a thin slab's, which may be surface states, and aren't the bulk's ionisation energy or electron affinity.", "edges": {"r²SCAN+rVV10": {"before": {"whole_slab": [-7.71, -3.46], "upper_half": [-8.09, -3.24]}, "after": {"whole_slab": [-6.66, -2.41], "upper_half": [-7.21, -2.23]}}, "HSE06": {"before": {"whole_slab": [-8.45, -3.1], "upper_half": [-8.83, -2.92]}, "after": {"whole_slab": [-7.42, -2.07], "upper_half": [-7.98, -1.85]}}}, "rise_of_the_vacuum_level_over_the_held_atoms'_potential": {"r²SCAN+rVV10": -1.06, "RPBE": -0.98, "rev-vdW-DF2": -1.05, "HSE06": -1.04}}, "other_structures": {"others_that_r²SCAN+rVV10_relaxed_to_within_0.01_to_0.2_eV_a_cell": 3, "some_with_other_sites_or_bonds (which needn't be the next lowest)": [{"r²SCAN+rVV10_energy_above_this_one_eV_a_cell": 2.25, "added_atoms": "8 H bonded to 1 O; 4 F bonded to 1 Hf; 4 F bonded to 2 Hf; 4 H bonded to 1 F; 2 F bonded to 1 H; 2 F bonded to 1 H and 1 Hf. Broken bonds of the surface's own: 0."}]}, "structure": {"about": "Relaxed in r²SCAN+rVV10, in Cartesian Å, and without its 56 deepest atoms.", "cell": [[10.179, 0.0, 0.0], [0.0, 10.368, 0.0], [0.0, 0.0, 29.0]], "added": ["H 0.23 3.74 13.07", "H 5.32 3.74 13.07", "H 5.32 8.93 13.07", "H 0.23 8.93 13.06", "H 0.11 2.16 12.99", "H 5.19 7.34 12.99", "H 5.19 2.16 12.99", "H 0.10 7.34 12.99", "H 7.47 1.38 12.90", "H 2.38 1.39 12.90", "H 2.38 6.57 12.90", "H 7.47 6.57 12.90", "F 9.78 5.64 12.89", "F 4.69 5.64 12.89", "F 4.69 0.46 12.89", "F 9.78 0.46 12.89", "F 8.12 3.78 12.06", "F 3.03 3.78 12.06", "F 3.03 8.96 12.06", "F 8.12 8.96 12.06", "F 0.72 4.58 10.85", "F 5.81 4.58 10.85", "F 5.81 9.77 10.85", "F 0.72 9.77 10.85"], "others": ["O 0.69 2.92 12.83", "O 5.78 2.92 12.83", "O 5.78 8.11 12.83", "O 0.69 8.11 12.83", "O 2.39 1.24 11.95", "O 7.48 1.24 11.95", "O 2.39 6.43 11.95", "O 7.48 6.43 11.95", "Hf 3.91 5.41 11.02", "Hf 9.00 5.41 11.02", "Hf 3.91 0.23 11.02", "Hf 9.00 0.23 11.02", "Hf 1.70 2.77 10.69", "Hf 1.70 7.96 10.69", "Hf 6.79 2.77 10.69", "Hf 6.79 7.96 10.69", "O 5.01 1.83 10.41", "O 5.01 7.01 10.41", "O 10.10 1.83 10.41", "O 10.10 7.01 10.41", "O 3.27 3.96 9.64", "O 8.36 3.96 9.64", "O 3.27 9.14 9.64", "O 8.36 9.14 9.64", "O 2.74 1.28 9.46", "O 2.74 6.46 9.46", "O 7.83 1.28 9.46", "O 7.83 6.46 9.46", "O 1.01 3.34 8.70", "O 6.10 3.34 8.70", "O 6.10 8.53 8.70", "O 1.01 8.53 8.70", "Hf 4.33 2.39 8.45", "Hf 9.42 2.39 8.45", "Hf 4.33 7.57 8.45", "Hf 9.42 7.57 8.45", "Hf 2.10 4.93 8.05", "Hf 2.10 10.12 8.05", "Hf 7.19 4.93 8.05", "Hf 7.19 10.12 8.05"]}, "beyond_DFT": {"method": "The RPA is exact exchange and the random-phase approximation's correlation on PBEsol's orbitals, in our DFT code, as single points without spin on the r²SCAN+rVV10 structures, and rSE adds renormalised single excitations. The slabs have one shifted k-point, or 2×2 where that needed a large correction, and 10 Å or more of vacuum, and the response a cutoff of 200 eV, with our DFT code's own corrections for the mesh and that cutoff. A 2×2 mesh moved three such energies by at most 2%, and six with large corrections by 1 to 22% (about 0.02 eV at most). 400 eV moved three on Si(100) by about 1%. These values haven't been checked against measurements.", "k_mesh": "1×1", "reaction": "HF(g) → HF(surface, split or whole)", "mean_from_the_starting_surface_eV": {"RPA": -1.61, "RPA+rSE": -1.83}, "doubts": ["rSE may overbind on a metal with an empty d shell: against 13 measured adsorptions on TiO₂ it did so by a mean 29% (0.23 eV), where the plain RPA erred by 8%."]}, "run_times": ["r²SCAN+rVV10 relaxation of the starting surface in our DFT code, with other functionals' single points, 2 runs (96 atoms): 621 to 896 s each on 16 vCPUs (AMD EPYC).", "r²SCAN+rVV10 relaxations of a gas in our DFT code, with other functionals' single points, 3 runs (2 to 5 atoms): 202 to 1,851 s each on 8 vCPUs (AMD EPYC).", "relaxations with the treatment undone, on the learned potential PET-MAD-S (1.6): 60 s on 16 vCPUs (AMD EPYC 9755).", "HSE06 single points in our DFT code, from r²SCAN+rVV10's states, 2 runs (96 to 120 atoms): 2,019 to 6,845 s each on 32 vCPUs (AMD EPYC 9755, Intel Xeon).", "basin hopping on the learned potentials PET-MAD-XS and PET-MAD-S (1.6), 3 runs (120 atoms): 2,950 to 4,288 s each on 16 vCPUs (AMD EPYC, Intel Xeon).", "random changes to structures, with no calculation: 8 s on 4 vCPUs (AMD EPYC).", "relaxations with a learned potential, and not DFT, 5 runs (120 atoms): 1 to 39 s each on one shared H100.", "r²SCAN+rVV10 relaxations of a coverage's candidates in our DFT code, with other functionals' single points (120 atoms): 9,989 s on 16 vCPUs (Intel Xeon).", "r²SCAN+rVV10 relaxations of the surfaces that products leave behind, in our DFT code, with other functionals' single points (117 atoms): 2,665 s on 16 vCPUs (Intel Xeon 6975P-C).", "the RPA on PBEsol's orbitals, in our DFT code, 2 runs (96 to 120 atoms): 50 to 62 s each on one H100.", "the RPA on PBEsol's orbitals, in our DFT code (2 atoms): 10 s on one H200."]}